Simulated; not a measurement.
{"formula": "InBr2F", "space_group": "C2/m", "property": "effective masses", "method": {"name": "r²SCAN+rVV10 without spin–orbit coupling or phonons, as the bare bands' conductivity masses, averaged over each edge's carriers at 300 K", "program": "The DFT code and BoltzTraP2 26.3.1", "known_error": "In our tests against HSE06 with spin–orbit coupling, r²SCAN's mean masses were 8% off for the electrons of 12 semiconductors and 13% off for the holes of nine, which were mostly too light."}, "notes": ["The layers lie in the ab plane.", "A carrier's mass is the harmonic mean over directions.", "The distance to the next band is the least at one k-point, among the states within 0.1 eV of the edge.", "Spin–orbit coupling on its heavy atoms can change the masses markedly.", "Coordinates of k are in the reciprocal axes of the conventional cell.", "The remaining notes are on the crystal's structure and ground state.", "The gap of a halide in r²SCAN+rVV10 is typically 25 to 35% too narrow, by our tests."], "values": {"electron_mass_mₑ": 0.5, "electron_masses_by_direction_mₑ": {"along b": 0.44, "at 2° from the normal to the ab plane": 0.52, "at 2° from a": 0.57}, "electron_mass_within_layers_mₑ": 0.49, "electron_density_of_states_mass_mₑ": 0.49, "effective_density_of_conduction_states_at_300_K_per_cm3": 8.5e+18, "conduction_bottom_at": "Γ", "distance_to_the_next_conduction_band_eV": 0.95, "hole_mass_mₑ": 2.6, "hole_masses_by_direction_mₑ": {"at 4° from [101]": 1.2, "along b": 5.1, "at 5° from [10−1]": 8.5}, "hole_mass_within_layers_mₑ": 3.2, "hole_density_of_states_mass_mₑ": 3.7, "effective_density_of_valence_states_at_300_K_per_cm3": 1.8e+20, "valence_top_at": "zone-boundary point k = (0, 1, 0)", "distance_to_the_next_valence_band_eV": 0.06}, "structure": {"cell": {"a": 6.769, "b": 10.487, "c": 6.667, "beta": 108.02}, "sites": [["In", "4g", 0, 0.162, 0], ["Br", "8j", 0.2405, 0.1726, 0.7498], ["F", "4i", 0.1557, 0, 0.1678]], "relaxed_in": "r²SCAN+rVV10", "starting_structure": "a calculated one, made by putting other elements into a structure from the Materials Project or the Crystallography Open Database and relaxing it with the learned potential PET-OMat"}, "ground_state": {"method": "r²SCAN+rVV10", "program": "dft", "energy_above_hull_meV_per_atom": 53, "magnetic_order": "none"}, "notes_on_the_results": {"notes": ["The remaining notes are on the crystal's structure and ground state.", "Another structure of this formula, one from Alexandria in space group Immm, lies 45 meV per atom below the crystal."]}, "run_times": {"this_property": ["r²SCAN+rVV10 single point with band energies, 5 runs (8 atoms, 45 k-points): from 5 s (bands at 75 k-points) to 13 s (bands at 320 k-points) on 16 vCPUs, summing to 44 s.", "r²SCAN+rVV10 single point with band energies (8 atoms, 45 k-points, bands at 25 k-points): 14 s on 4 vCPUs (Intel Xeon).", "BoltzTraP2, band interpolation and Boltzmann transport (8 atoms, 4 bands, 622 irreducible k-points): 25 s on 4 vCPUs (Intel Xeon).", "Together these used 14 vCPU-minutes."]}}